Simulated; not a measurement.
{"material": "amorphous SiO₂/largely crystalline HfO₂ with an oxide layer of 75% Sr and 25% Ta", "family": "dipole layers between amorphous silica and largely crystalline hafnia", "design": {"dopant": "Sr", "codopant": "Ta", "share": 25}, "added_cations_1e14_per_cm2": {"Sr": 5.44, "Ta": 1.81}, "method": "Learned potentials made this structure. NEP89 quenched the two films, and PET-MAD relaxed them, and then, with every mass set to 25 u, melted the middle of the stack at 5000 K, held it at 3200 K for 4.5 ps, cooled it to 1400 K in 9 ps and then to 100 K, and relaxed it. r²SCAN at 500 eV (PAW, Γ point, dipole correction) then relaxed it for up to 12 steps, towards 0.12 eV/Å. Atoms tagged 0 stayed where the potentials put them, and those tagged 2 moved as one body. The undoped stacks' and crystalline oxides' values were calculated beforehand in the DFT code, with the same PAW files. A threshold shift is the vacuum step of a blank, which is the same stack with a layer of HfO₂, less this stack's.", "check_against_measurements": "This method missed its check: for six elements, differences between mean shifts were 0.32 V off, where 0.25 was allowed and predicting no change gives 0.44. That supports a large change's direction, and not its size. The other quantities are unchecked. Measured with Sr alone, in other stacks: the most negative of five caps of unknown dose (Kirsch et al., Applied Physics Letters, 2008), whose shifts were 0.25 to 0.6 V in size (Sivasubramani et al., VLSI Symposium 2007).", "limits": "There is no silicon channel, gate metal or fixed charge, and the layer was put at the interface by hand. The potentials have no explicit long-range electrostatics. PET-MAD's energies favour large dipoles more than r²SCAN's do, so it probably exaggerates differences between layers. The slab's free faces can set its gap. The melt's height is fixed by an assumed volume for each oxide, which the added thickness mostly repeats.", "note": "This is one small glass. Its step scatters from glass to glass by 0.6 to 1.2 V, depending on the layer, so only the mean of many is a prediction. A state's shares are as the DFT code divides it among the atoms, and another division would give other shares.", "zero_of_the_shifts": "The blank only adds HfO₂ to HfO₂, which should shift nothing, yet its vacuum step lies 0.26 ± 0.05 V from that of the stack with no layer, for an unknown cause. So the zero of these shifts is unsure by about that much, and those from the blank were mostly more negative than the measured ones.", "threshold_shift_of_all_cells_V": {"mean": -0.908, "standard_error": 0.078, "cells": 128, "mean_from_the_stack_with_no_layer": -0.643}, "r2SCAN": {"vacuum_step_hafnia_less_silica_eV": -1.451, "slab_gap_eV": 3.755, "highest_filled_state_shares": {"O": 0.95, "Si": 0.04, "Hf": 0.0, "Ta": 0.0, "Sr": 0.02}, "lowest_empty_state_shares": {"O": 0.4, "Si": 0.0, "Hf": 0.22, "Ta": 0.35, "Sr": 0.02}, "threshold_shift_V": -0.407, "largest_force_left_eV_per_angstrom": 0.41, "dopants": {"Sr": {"effective_coordination_number": 5.4, "oxygen_bond_angstrom": 2.553, "share_of_its_oxygens_on_Si": 0.38, "share_of_its_oxygens_on_Hf": 0.66}, "Ta": {"effective_coordination_number": 4.94, "oxygen_bond_angstrom": 1.941, "share_of_its_oxygens_on_Si": 0.27, "share_of_its_oxygens_on_Hf": 0.73}}, "Si_O_Si_bridges": 42, "oxygens_on_one_Si": 12, "O_O_bonds": 0}, "structure_from_the_learned_potentials": {"cell_angstrom": [10.5, 10.5, 29.0], "elements": "O O Si O Si O O O O O Si Si O O O O O O O Si O O Si O O O O O Si O O O O Si O Si O Si O O Si O O O Si O O O Si O Si Si Si Si Si O O O O O O O O O Si Si Si Si O Si O Si Hf O O O Hf Hf O O O O O O Hf Hf O O O O O O O O O O O O O O O Hf Hf O O Hf Hf O O Hf Hf O O O Hf O O Hf Hf Hf O Hf O O O O O Hf O O Hf Hf O Hf O O O O Hf Hf O O Hf Hf O O Ta Ta O O O O Sr Sr Sr Sr O Sr O O Sr O O", "tags": "0001001101111000001110110011010100000101011001001011111111001111100000001122122121212221211112212222221121111222212211221121211222112111121211121111111111111111111", "positions_angstrom": [[3.497, 2.172, 6.127], [4.709, 10.22, 8.454], [0.591, 2.062, 8.488], [7.194, 2.395, 9.2], [2.102, 1.363, 6.137], [1.678, 7.81, 5.029], [8.829, 4.139, 9.273], [3.392, 1.877, 14.902], [9.574, 1.588, 8.145], [8.848, 0.821, 10.42], [7.227, 3.974, 9.431], [10.002, 4.054, 10.351], [2.018, 4.448, 11.978], [1.025, 2.388, 5.471], [9.637, 4.157, 6.22], [4.038, 8.484, 5.681], [7.383, 0.137, 8.096], [5.687, 0.768, 6.287], [5.244, 8.045, 10.268], [9.822, 3.281, 16.349], [10.208, 5.802, 10.318], [10.448, 8.305, 8.762], [4.488, 1.026, 9.457], [6.713, 4.412, 10.914], [1.365, 6.654, 7.409], [8.922, 6.267, 7.84], [8.084, 7.571, 10.01], [2.425, 7.945, 9.674], [2.509, 8.99, 5.787], [6.568, 6.768, 12.033], [2.26, 10.498, 5.262], [3.089, 1.174, 10.16], [4.19, 7.248, 8.057], [8.236, 1.189, 8.964], [9.948, 6.637, 5.494], [6.011, 10.142, 7.428], [7.526, 5.428, 5.8], [3.935, 7.282, 9.624], [5.747, 3.474, 6.201], [0.125, 2.4, 19.671], [4.978, 2.168, 6.741], [4.63, 4.85, 12.517], [9.362, 3.285, 11.708], [4.911, 2.234, 8.384], [9.001, 5.64, 6.348], [6.945, 9.366, 11.699], [5.216, 6.1, 6.161], [1.629, 1.094, 7.685], [3.239, 5.476, 11.849], [0.963, 3.523, 7.848], [6.205, 5.192, 12.267], [9.419, 6.988, 9.218], [6.303, 0.362, 12.029], [0.264, 10.164, 13.625], [6.753, 7.95, 10.938], [3.776, 5.838, 10.325], [10.48, 8.684, 13.168], [6.919, 0.931, 15.512], [6.573, 4.87, 8.254], [2.074, 9.091, 7.339], [10.173, 0.916, 12.647], [5.613, 0.887, 10.669], [0.545, 2.748, 10.032], [5.234, 0.243, 13.244], [8.97, 1.634, 11.835], [6.244, 4.941, 6.647], [4.938, 7.596, 6.689], [1.471, 7.997, 8.335], [6.199, 8.6, 6.961], [1.042, 6.544, 5.81], [1.518, 5.007, 5.526], [0.704, 3.779, 6.246], [9.542, 7.092, 19.994], [7.413, 2.227, 18.739], [6.37, 6.464, 22.156], [9.87, 3.942, 21.966], [6.33, 9.56, 19.725], [8.12, 5.349, 22.448], [8.116, 9.228, 23.902], [6.334, 9.244, 17.731], [6.37, 3.94, 21.964], [8.18, 5.548, 20.342], [2.87, 6.464, 22.158], [1.086, 7.797, 19.746], [4.619, 5.35, 22.448], [1.118, 0.102, 22.434], [8.123, 6.789, 23.968], [9.643, 6.576, 18.135], [9.869, 1.221, 22.148], [2.414, 10.443, 16.972], [7.788, 7.994, 19.825], [9.943, 9.995, 18.334], [7.981, 0.168, 20.308], [4.617, 9.229, 23.906], [4.62, 6.789, 23.971], [3.25, 2.849, 19.471], [6.367, 9.192, 21.952], [4.618, 3.975, 23.917], [9.87, 6.467, 22.146], [4.617, 1.534, 23.963], [9.87, 9.195, 21.95], [6.37, 7.939, 23.539], [1.589, 1.236, 15.628], [3.217, 7.959, 18.112], [2.87, 9.19, 21.952], [7.056, 2.41, 16.803], [9.204, 1.241, 19.068], [2.079, 2.447, 17.323], [0.748, 8.028, 16.688], [1.118, 5.35, 22.447], [9.87, 7.937, 23.533], [1.12, 3.976, 23.919], [1.119, 1.533, 23.965], [4.826, 0.39, 20.034], [2.87, 7.938, 23.539], [2.868, 1.216, 22.147], [8.358, 3.949, 15.966], [4.981, 7.902, 17.095], [9.869, 2.683, 23.546], [6.369, 2.682, 23.544], [1.98, 0.102, 19.589], [1.323, 9.26, 18.295], [8.118, 3.975, 23.92], [0.376, 2.84, 15.208], [2.868, 3.94, 21.963], [4.594, 5.429, 20.253], [9.252, 1.903, 17.062], [4.618, 0.1, 22.432], [1.114, 6.788, 23.968], [6.369, 1.217, 22.15], [4.972, 0.608, 15.349], [3.337, 1.113, 18.525], [8.119, 1.533, 23.967], [2.892, 6.702, 19.746], [1.336, 5.32, 20.284], [4.563, 9.193, 15.561], [6.208, 6.307, 17.778], [1.118, 9.228, 23.905], [1.47, 3.64, 19.036], [8.119, 0.103, 22.433], [5.071, 7.92, 19.826], [5.0, 1.467, 17.252], [6.384, 6.394, 19.73], [2.869, 2.682, 23.542], [5.108, 6.47, 15.501], [5.831, 3.929, 16.353], [0.713, 6.189, 17.022], [6.768, 5.524, 15.543], [1.863, 0.116, 13.686], [2.799, 6.821, 12.609], [7.504, 1.396, 12.492], [0.054, 4.228, 17.472], [5.57, 2.79, 20.095], [8.747, 9.081, 16.331], [0.419, 6.352, 13.029], [3.428, 4.2, 15.849], [8.001, 6.857, 15.606], [3.584, 8.846, 13.303], [10.39, 0.027, 15.174], [6.888, 4.896, 13.713], [2.122, 2.062, 12.037], [1.0, 5.642, 15.312], [2.313, 5.544, 17.963]]}, "structure_after_r2SCAN": {"cell_angstrom": [10.5, 10.5, 29.0], "elements": "O O Si O Si O O O O O Si Si O O O O O O O Si O O Si O O O O O Si O O O O Si O Si O Si O O Si O O O Si O O O Si O Si Si Si Si Si O O O O O O O O O Si Si Si Si O Si O Si Hf O O O Hf Hf O O O O O O Hf Hf O O O O O O O O O O O O O O O Hf Hf O O Hf Hf O O Hf Hf O O O Hf O O Hf Hf Hf O Hf O O O O O Hf O O Hf Hf O Hf O O O O Hf Hf O O Hf Hf O O Ta Ta O O O O Sr Sr Sr Sr O Sr O O Sr O O", "tags": "0001001101111000001110110011010100000101011001001011111111001111100000001122122121212221211112212222221121111222212211221121211222112111121211121111111111111111111", "positions_angstrom": [[3.497, 2.172, 6.127], [4.709, 10.22, 8.454], [0.591, 2.062, 8.488], [7.201, 2.392, 9.241], [2.102, 1.363, 6.137], [1.678, 7.81, 5.029], [8.807, 4.163, 9.268], [3.922, 2.115, 14.543], [9.574, 1.588, 8.145], [8.927, 0.817, 10.388], [7.209, 3.979, 9.445], [9.987, 4.074, 10.334], [2.042, 4.674, 11.952], [1.025, 2.388, 5.471], [9.637, 4.157, 6.22], [4.038, 8.484, 5.681], [7.383, 0.137, 8.096], [5.687, 0.768, 6.287], [5.32, 8.061, 10.19], [10.462, 3.638, 15.996], [10.229, 5.804, 10.29], [10.448, 8.305, 8.762], [4.446, 1.028, 9.42], [6.664, 4.424, 10.918], [1.365, 6.654, 7.409], [8.922, 6.267, 7.84], [8.116, 7.531, 9.985], [2.431, 7.929, 9.662], [2.509, 8.99, 5.787], [6.632, 6.799, 12.023], [2.26, 10.498, 5.262], [3.02, 1.228, 10.036], [4.19, 7.248, 8.057], [8.236, 1.189, 8.964], [9.948, 6.637, 5.494], [6.011, 10.142, 7.428], [7.526, 5.428, 5.8], [3.969, 7.324, 9.626], [5.747, 3.474, 6.201], [0.878, 2.619, 19.232], [4.978, 2.168, 6.741], [4.65, 4.99, 12.617], [9.336, 3.318, 11.677], [4.911, 2.234, 8.384], [9.001, 5.64, 6.348], [7.087, 9.39, 11.536], [5.216, 6.1, 6.161], [1.629, 1.094, 7.685], [3.296, 5.657, 11.847], [0.963, 3.523, 7.848], [6.245, 5.241, 12.276], [9.439, 6.979, 9.199], [6.333, 0.308, 11.896], [0.529, 10.45, 13.612], [6.792, 7.947, 10.884], [3.888, 5.874, 10.33], [10.734, 8.902, 13.438], [7.344, 1.343, 14.958], [6.573, 4.87, 8.254], [2.074, 9.091, 7.339], [10.209, 1.017, 12.641], [5.554, 0.885, 10.622], [0.542, 2.787, 10.023], [5.323, 0.072, 13.122], [8.986, 1.663, 11.791], [6.244, 4.941, 6.647], [4.938, 7.596, 6.689], [1.471, 7.997, 8.335], [6.199, 8.6, 6.961], [1.042, 6.544, 5.81], [1.518, 5.007, 5.526], [0.704, 3.779, 6.246], [10.508, 7.483, 19.612], [8.004, 1.758, 18.321], [7.354, 6.719, 21.701], [10.854, 4.196, 21.511], [7.363, 10.082, 19.17], [9.104, 5.604, 21.993], [9.1, 9.483, 23.447], [7.436, 9.584, 17.23], [7.354, 4.194, 21.509], [9.204, 5.884, 19.869], [3.854, 6.718, 21.702], [2.03, 8.051, 19.421], [5.604, 5.604, 21.993], [2.102, 0.356, 21.979], [9.107, 7.044, 23.513], [10.621, 7.12, 17.654], [10.853, 1.475, 21.693], [3.21, 10.733, 16.584], [8.773, 8.365, 19.43], [10.856, 10.114, 17.903], [9.097, 0.336, 19.958], [5.601, 9.484, 23.45], [5.604, 7.043, 23.516], [4.007, 3.132, 19.092], [7.351, 9.447, 21.497], [5.602, 4.23, 23.462], [10.854, 6.721, 21.691], [5.602, 1.788, 23.507], [10.854, 9.45, 21.495], [7.355, 8.193, 23.083], [2.154, 1.549, 15.369], [4.079, 8.177, 17.841], [3.854, 9.444, 21.496], [7.706, 2.503, 16.45], [10.102, 1.33, 18.577], [2.728, 2.703, 16.99], [1.952, 8.244, 16.137], [2.103, 5.604, 21.992], [10.854, 8.192, 23.078], [2.104, 4.23, 23.464], [2.103, 1.787, 23.51], [5.673, 0.677, 19.623], [3.854, 8.193, 23.084], [3.853, 1.471, 21.691], [8.976, 4.205, 15.61], [5.929, 8.192, 16.93], [10.854, 2.937, 23.091], [7.353, 2.936, 23.089], [2.754, 0.317, 19.236], [2.252, 9.439, 17.902], [9.102, 4.23, 23.465], [0.983, 3.149, 14.853], [3.852, 4.194, 21.508], [5.584, 5.821, 19.788], [9.906, 2.296, 16.765], [5.602, 0.355, 21.977], [2.099, 7.043, 23.513], [7.353, 1.471, 21.695], [5.455, 0.803, 15.041], [4.113, 1.38, 18.226], [9.103, 1.788, 23.511], [3.746, 6.851, 19.349], [2.205, 5.562, 19.841], [5.292, 9.4, 15.535], [7.444, 6.628, 17.364], [2.102, 9.482, 23.449], [2.199, 3.868, 18.61], [9.103, 0.358, 21.978], [6.195, 8.354, 19.109], [5.668, 1.716, 16.92], [7.43, 6.786, 19.344], [3.853, 2.937, 23.087], [5.789, 6.688, 15.452], [6.593, 4.174, 16.469], [1.635, 6.431, 16.604], [7.47, 5.702, 15.416], [2.117, 0.383, 13.47], [2.924, 7.076, 12.488], [7.482, 1.412, 12.33], [0.728, 4.59, 17.101], [6.387, 3.157, 19.58], [9.609, 8.902, 16.005], [0.473, 6.545, 12.915], [4.284, 4.451, 15.321], [8.811, 6.825, 14.902], [3.397, 8.757, 14.021], [10.881, 0.374, 15.177], [6.949, 4.87, 13.697], [2.301, 2.293, 11.908], [1.785, 5.843, 14.912], [3.186, 5.726, 17.519]]}, "run_times": ["melt and quench of 2 cells with the learned potential PET-MAD, 64 runs (163 atoms): 2,571 to 5,003 s each on 4 vCPUs (AMD EPYC, Intel Xeon).", "r²SCAN relaxation, 128 runs (163 atoms): 130 to 856 s each on 16 vCPUs (AMD EPYC, Intel Xeon).", "HSE06 single point, 4 runs (163 atoms): 419 to 709 s each on 16 vCPUs (AMD EPYC, Intel Xeon)."]}